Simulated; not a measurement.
{"fragment": "SiHI3", "formula": "SiHI3", "face": "NiSi(111)", "about": "Part of a network of reactions for the thermal atomic layer deposition of NiSi on itself. The slab was cut from the crystal at rev-vdW-DF2's lattice (a = 5.156, b = 3.364, c = 5.600 Å), and is 8.2 Å thick, with its lowest 57% of atoms held and Ni and Si outermost. In rev-vdW-DF2 it had the lowest surface energy, by only 1 to 3%, of 39 endings of 9 low-index faces that aren't polar, each in its smallest cell, at chemical potentials midway between those of the film's equilibria with its two neighbouring solids. In rev-vdW-DF2's tests of this slab with Cl, CO and an adatom, a finer k-mesh than the energies' moved an energy of adsorption by up to 0.01 eV (0.8%), a wider cell (where the site was the same) by 0.009 eV (0.7%), and more held layers by 0.03 eV (2.3%), where the percentages are of those energies' mean size.", "method": "Plane-wave PAW DFT. rev-vdW-DF2 made the structures and vibrations, from starts that learned potentials proposed, and r²SCAN+rVV10, optB88-vdW and RPBE are single points on those structures. optB88-vdW is close kin to rev-vdW-DF2, so their agreement shows little, and RPBE has no dispersion, so it binds large fragments too weakly. A star marks what is adsorbed. Each fragment is alone in its cell on a clean face, where a film that grows is crowded and rough. Energies are electronic, with no zero-point energy unless they say so. The slab is Ni42Si48, with its lowest 51 atoms held, in a cell of 1.16 nm² by 27.5 Å, with a dipole correction. Its k-mesh is 2×2 shifted for structures and 3×3 shifted for energies, which are extrapolated from a Gaussian smearing of 0.2 eV. Each energy had a search for lower electronic states. rev-vdW-DF2's also tested for a magnet, and the other methods have spin only where it found one. Free molecules and solids were relaxed in rev-vdW-DF2 too, in cells and meshes of their own, and each method has one cutoff for them and the slab. Atoms count as bonded within 1.22 times the sum of their covalent radii plus 0.1 Å, and hollows of different stacking aren't told apart. Wavenumbers are with the slab held still, so by the reduced mass the stretch of a bond to one of its atoms is too low, by up to about half where that atom is much the lighter.", "search": "The learned potential PET-MAD relaxed 112 starts, which were made by bringing the free molecule down onto the face, so a form that lies behind a barrier isn't among them. It then tried 64 changes to the lowest. Another learned potential relaxed 144 more starts. DFT relaxed 5 of the proposed structures.", "known_errors": ["Against 9 binding energies of H, O and small molecules on Ru, Rh and Ir, derived from measurements, the mean absolute error was 0.33 eV (29% of the mean size) in rev-vdW-DF2, 0.49 (43%) in r²SCAN+rVV10, 0.33 (29%) in optB88-vdW and 0.29 (25%) in RPBE. In rev-vdW-DF2, all of them were too strong. RPBE's error is mostly that of NH₃ and two alkanes, which it binds too weakly or not at all. In rev-vdW-DF2, 7 differences between them of over 0.2 eV (0.61 on average) were 25% off, and 100% had the right sign. So rev-vdW-DF2 missed our pass mark (0.2 eV and 25%, with differences under 50% off and 85% right in sign). Trends between faces are barely tested. No measured case had a halogen, a precursor or a large ligand, or was on Mo or a compound.", "A random 75 early fragments were searched again, about three times as hard and from another seed. In rev-vdW-DF2 that found a state over 0.1 eV lower (3% of a mean formation energy) in 6 of them, by at most 0.8 eV. The larger ones among them had had about 50 to 65 starts on PET-MAD, where later ones have 112."], "adsorption_energy_eV": {"reaction": "SiHI3(g) → SiHI3*", "rev-vdW-DF2": -0.8, "r²SCAN+rVV10": -0.82, "optB88-vdW": -0.86, "RPBE": 0.27, "range": "1.13 eV, 164% of their mean size (0.06 eV without RPBE)", "signs": "differ, but only by RPBE's"}, "formation_energy_eV": {"reaction": "3 HI(g) + SiH4(g) → SiHI3* + 3 H2(g)", "rev-vdW-DF2": -2.82, "r²SCAN+rVV10": -2.92, "optB88-vdW": -2.93, "RPBE": -1.54, "range": "1.39 eV, 54% of their mean size (0.11 eV without RPBE)", "signs": "agree"}, "desorption": {"about": "Whole, by detailed balance with an ideal gas, assuming that every collision sticks with no barrier, on 15 sites a nm². It may react sooner. The adsorbate's atoms vibrate harmonically on a rigid slab, with imaginary modes and those under 50 cm⁻¹ raised to that, which understates the entropy of what is loosely bound.", "°C": [200, 300, 400], "rev-vdW-DF2_zero_point_change_on_adsorbing_eV": -0.03, "free_energy_of_adsorption_at_10_Pa_eV": {"rev-vdW-DF2": [0.49, 0.76, 1.02], "r²SCAN+rVV10": [0.48, 0.75, 1.0], "optB88-vdW": [0.44, 0.7, 0.96]}, "log10_rate_constant_per_s": {"rev-vdW-DF2": [8.9, 10.2, 11.1], "r²SCAN+rVV10": [8.7, 10.1, 11.0], "optB88-vdW": [8.3, 9.7, 10.7], "range": [0.6, 0.5, 0.4]}, "unbound_at_this_structure_or_too_weakly_bound_for_a_rate_in": ["RPBE"]}, "in_rev-vdW-DF2": {"bonded": "I to 1 Si", "bonds_to_the_slab_Å": {"I4–Si(s)": [2.92]}, "own_bonds_Å": {"I1–Si2": 2.47, "Si2–H3": 1.55, "Si2–I4": 2.56, "Si2–I5": 2.48}, "bader_charge_e": -0.04, "bader_charges_e": {"I1": -0.41, "Si2": 1.61, "H3": -0.53, "I4": -0.33, "I5": -0.39}, "work_function_eV": {"clean": 4.92, "with_it": 4.55}, "largest_move_of_a_slab_atom_Å": 0.12, "wavenumbers_cm-1": "15 16 18 33 36 46 62 70 100 231 331 378 608 684 1680", "poses_and_their_eV_above_it_on_the_structures_mesh": [["I to 1 Si", 0.0], ["I to 1 Si", 0.04], ["I to 1 Si", 0.06], ["I to 1 Si", 0.08]], "structure_Å": "I1 0.00 0.00 5.02; Si2 0.57 1.27 2.98; H3 0.37 0.48 1.67; I4 -1.12 3.16 2.66; I5 2.87 2.20 3.00; Si(s) -0.23 2.85 -0.10"}, "run_times": ["a search for a fragment's poses with the learned potential PET-MAD (95 atoms): 490 s on 16 vCPUs (AMD EPYC).", "relaxations with a learned potential, and not DFT (95 atoms): 12 s on one shared H100.", "rev-vdW-DF2 relaxation of a slab, 6 runs (90 to 95 atoms): 40 to 136 s each on 16 vCPUs (AMD EPYC).", "rev-vdW-DF2 single point on a slab, with a search for lower electronic states, 3 runs (90 to 95 atoms): 25 to 306 s each on 16 vCPUs (AMD EPYC).", "r²SCAN+rVV10 single point on a slab, with a search for lower electronic states, 2 runs (90 to 95 atoms): 171 to 193 s each on 16 vCPUs (AMD EPYC).", "optB88-vdW single point on a slab, with a search for lower electronic states, 2 runs (90 to 95 atoms): 38 to 52 s each on 16 vCPUs (AMD EPYC).", "RPBE single point on a slab, with a search for lower electronic states, 2 runs (90 to 95 atoms): 37 to 40 s each on 16 vCPUs (AMD EPYC).", "rev-vdW-DF2 force constants of an adsorbate by finite differences in the DFT code (95 atoms): 378 s on 16 vCPUs (AMD EPYC)."]}